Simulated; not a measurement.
{"formula": "CoSe2", "space_group": "Pa-3", "property": "band gap", "method": {"name": "HSE06, without phonons or spin–orbit coupling", "program": "dft", "known_error": "In our tests HSE06 and r²SCAN disagreed on which magnets are half-metals, as on Co₂MnSi and Co₂FeSi, and we have no test of one spin's gap against measurement."}, "notes": ["HSE06 exaggerates a metal's splitting of the spins, and can make a half-metal of one that really has no such gap, or no moments.", "The calculation keeps the crystal's symmetry, so it could miss a gap that needs orbitals or charges to order, or atoms to pair.", "The remaining notes are on the crystal's structure and ground state.", "A real form can lie above another if it is made at high pressure or temperature. DFT can also misrank two forms, as r²SCAN puts rutile above anatase, and hcp Co above bcc.", "Without a U, r²SCAN can turn an insulating sulfide or selenide with moments into a metal, as r²SCAN did GaV₄S₈ in our tests, though most such metals had no gap in HSE06 either.", "r²SCAN can give a metal moments that are too large, or that the real one lacks, and can choose the wrong order."], "caution": "The crystal's structure or ground state is in some doubt; see the notes after the results.", "structure": {"cell": {"a": 5.886}, "sites": [["Co", "4a", 0, 0, 0], ["Se", "8c", 0.381, 0.381, 0.381]], "relaxed_in": "r²SCAN", "starting_structure": "a measured one from the Crystallography Open Database"}, "values": {"band_gap_eV": 0.0, "gap_of_one_spin_eV": 1.97}, "measured": ["Measured: band gap 0 eV (pyrite, a metal, no gap)."], "ground_state": {"method": "r²SCAN", "program": "dft", "energy_above_hull_meV_per_atom": 10, "band_gap_eV": 0.0, "magnetic_order": "ferromagnetic"}, "notes_on_the_results": {"notes": ["The valence and conduction bands overlap, by at least 0.65 eV.", "It is a half-metal in HSE06: the minority spin has a gap of 1.97 eV, with the Fermi level about 1.5 eV above the gap's lower edge.", "In r²SCAN it is a half-metal too.", "The remaining notes are on the crystal's structure and ground state.", "The crystal lies 10 meV per atom above another structure of this formula, one from the Materials Project in space group Pnnm.", "The Co ions lie on a symmetry axis and, by a rough count from the net moment, may have their d level partly filled, and no run started from a Jahn–Teller distortion that alternates from ion to ion. So r²SCAN could have missed a gap that needs such a distortion, or an order of the orbitals or charges."]}, "run_times": {"this_property": ["HSE06 single point with band energies (12 atoms, 5×5×5 k-mesh, bands at 10 k-points, spin-polarised): 8.9 min on 16 vCPUs (AMD EPYC).", "HSE06 single point with band energies (12 atoms, 5×5×5 k-mesh, bands at 10 k-points, spin-polarised): 5.0 min on 32 vCPUs (AMD EPYC).", "PBEsol+U single point, 4 runs (12 atoms, 3×3×3 k-mesh, spin-polarised): 5 to 9 s each on 4 vCPUs (AMD EPYC), summing to 27 s.", "PBEsol+U search for the lowest filling of the orbitals (12 atoms, 3×3×3 k-mesh, spin-polarised, light settings): 8 s on 4 vCPUs (AMD EPYC).", "PBEsol+U single point, 2 runs (12 atoms, 3×3×3 k-mesh, spin-polarised): 13 s each on 4 vCPUs (AMD EPYC).", "Together these used 5.1 vCPU-hours."]}}